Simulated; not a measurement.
{"formula": "Li8N2Se", "space_group": "I4_1md", "property": "point defect", "of": {"defect": "Ce on Li's site", "site": ["Li", "4a", 0, 0, 0.4229]}, "method": {"name": "HSE06 supercell at one k-point, with the atoms held where r²SCAN left them after a search in PBEsol, and corrected for its size", "program": "VASP 6.6.1, with our DFT code for the band gap and the permittivities, and pydefect 0.10.1 for the correction", "known_error": "Levels of a 4f shell weren't checked against measurement, but in r²SCAN Eu's lay 1.1 and 2.9 eV nearer the valence band, in two crystals, than an empirical model of spectra puts them."}, "notes": ["Each charge's spin was chosen at a k-point that splits degenerate levels, and in PBEsol unless another came close there, so a higher one may be the true one. Only the nearest neighbours are listed, so longer bonds may be left out.", "The remaining notes are on the crystal's structure and ground state.", "The gap in r²SCAN is typically 20 to 30% too narrow, by our tests."], "caution": "Some of these results are doubtful; see the notes after them.", "values": {"host_band_gap_eV": 3.0, "stable_charges": [3, 2, 0, -2], "transition_levels": [{"charges": "+3/+2", "above_valence_band_eV": 1.12, "below_conduction_band_eV": 1.88}, {"charges": "+2/0", "above_valence_band_eV": 2.81, "below_conduction_band_eV": 0.19}, {"charges": "0/-2", "above_valence_band_eV": 2.99, "below_conduction_band_eV": 0.01}]}, "structure": {"cell": {"a": 7.02, "c": 9.897}, "sites": [["Li", "4a", 0, 0, 0], ["Li", "4a", 0, 0, 0.4229], ["Li", "8b", 0, 0.1533, 0.1935], ["Li", "16c", 0.1881, 0.2353, 0.5584], ["N", "8b", 0, 0.2685, 0.3841], ["Se", "4a", 0, 0, 0.7349]], "relaxed_in": "r²SCAN", "starting_structure": "a calculated one from the Materials Project"}, "ground_state": {"method": "r²SCAN", "program": "our DFT code", "energy_above_hull_meV_per_atom": 0, "magnetic_order": "none"}, "notes_on_the_results": {"notes": ["Charges from +3 to −3 were calculated, in a supercell of 88 atoms whose images lie 9.9 Å apart. There, at one mean-value k-point, away from Γ, VASP relaxed 35 defect structures with PBEsol, and then, with r²SCAN, the best at each charge that the defect held. A relaxation stops, often at its first step in the second functional, once it is predicted to gain under 4 meV more in the first or 8 meV in the second, and that gain is counted. One that runs out of steps may have up to 50 meV left. The size correction (after Kumagai and Oba) uses a static permittivity of 18.5 to 18.6 by axis. Of three sites it is on the one that is lowest at a charge of +3, by 0.09 and 0.45 eV in PBEsol. Its other charges were started only there, and on another site its levels may differ. Of the four sites that Li has, only three were calculated.", "VASP then ran HSE06 on six of the defect's structures and on the perfect cell, with the atoms held. Those are the states that were stable in r²SCAN or might become so, with any other spin that lay lowest in PBEsol but that neither of the two could hold, and the hybrid hasn't tested any other charge. The valence-band top is the perfect cell's highest level, moved by r²SCAN's step from its k-point to the true top, and the gap of 3.0 eV is HSE06's by our DFT code.", "As the Fermi level rises through the gap, the defect's charge goes from +3 to +2, then 0, then −2. (+3/+2) lies 1.12 eV above the valence-band top and 1.88 eV below the conduction-band bottom. (+2/0) lies 2.81 eV above the valence-band top and 0.19 eV below the conduction-band bottom. It takes more than one electron at once (negative U), and there the charge +1 lies 0.10 eV higher. (0/−2) lies 2.99 eV above the valence-band top and 0.01 eV below the conduction-band bottom. It takes more than one electron at once (negative U), and there the charge −1 lies 0.26 eV higher.", "Counting from the valence-band top, the study from r²SCAN's energies, in the same gap, has (+3/+2) at 1.44 eV; (+2/+1) at 2.69 eV; (+1/0) at 2.86 eV.", "At a charge of +3, it has 4 N at 2.14 to 2.54 Å and 2 Li at 2.55 Å, where Li had 2 N at 1.92 Å and 2 Li at 2.51 Å, and lies 1.0 Å off the site, and 3 Li atoms have moved 0.8 to 1.1 Å off their sites. At a charge of +2, with one unpaired electron and 91% of the atoms' spin on one Ce, it has 3 N at 2.20 to 2.39 Å, 3 Li at 2.63 Å and 1 Se at 3.04 Å, where Li had 2 N at 1.92 Å and 3 Li at 2.51 to 2.55 Å, and lies 1.3 Å off the site, and one Li atom has moved 2.2 Å away from the defect's site. At a charge of 0, with three unpaired electrons and 63% of the atoms' spin on one Ce, it has 3 N at 2.20 to 2.41 Å, 3 Li at 2.63 to 2.67 Å and 1 Se at 3.04 Å, where Li had 2 N at 1.92 Å and 3 Li at 2.51 to 2.55 Å, and lies 1.4 Å off the site, and one Li atom has moved 1.4 Å away from the defect's site. At a charge of −2, with three unpaired electrons and 61% of the atoms' spin on one Ce, it has 3 N at 2.21 to 2.45 Å and 1 Se at 3.05 Å, where Li had 2 N at 1.92 Å, and lies 1.9 Å off the site, and one Li atom has moved 2.2 Å away from the defect's site.", "At a charge of +1, HSE06 leaves a force of 0.7 eV/Å, net of any in the perfect cell, on an atom of a localised state that misses being stable by 0.10 eV, so that state might gain up to some tenths of an eV by relaxing.", "At a charge of −3 at least one starting structure didn't settle, or rearranged the whole cell, and is left out. Where Ce has a partly filled d or f shell, its levels are less sure, since its structures and spins come from semilocal functionals, and a hybrid too can misplace such a shell. Spin–orbit coupling is left out, though it is strong in the f shell of Ce. That near the conduction-band bottom, and at so high a charge, (0/−2) may not lie in the gap at all, given the error of the correction for the cell's size.", "In r²SCAN another spin lay about as low at a charge of 0. The hybrid may not have been run with that spin, so such a charge may be more stable than it seems here.", "HSE06 often makes so wide a gap too narrow, by a few tenths of an eV or, in the widest, by over 2 eV, so levels may lie further from one edge or both than is given, and one just inside the true gap may be missed."]}, "run_times": {"this_property": ["Our DFT code, r²SCAN single point (22 atoms, 75 k-points): 10 s on 4 vCPUs (Intel Xeon).", "Our DFT code, HSE06 single point with band energies (22 atoms, 75 k-points, bands at 4 k-points): 1.8 min on 16 vCPUs (Intel Xeon).", "Our DFT code, r²SCAN single point with band energies (22 atoms, 75 k-points, bands at 4 k-points): 12 s on 4 vCPUs (Intel Xeon).", "Our DFT code, r²SCAN DFPT Γ-point phonons, permittivity and Born charges with their ground state (22 atoms, 75 k-points, further k-points of its own for the field's response): 41 s on 16 vCPUs (AMD EPYC).", "pydefect, finite-size charge corrections, 46 runs: 1 to 4 s each on 4 vCPUs, summing to 1.9 min.", "Its runs, timed or not, include those on the perfect crystal, and the semilocal search for the defect's structures."]}}